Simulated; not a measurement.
{"formula": "CaLa5Sb6", "space_group": "C2/m", "property": "plasma frequency and Fermi velocity", "method": {"name": "r²SCAN+rVV10", "program": "The DFT code and BoltzTraP2 26.3.1", "known_error": "In our tests on 28 metals, its plasma frequencies missed the measured ones by 13% in the median and were mostly too high, most of all in the magnets Fe and FeSn, at 1.7 and 2.6 times the measured."}, "notes": ["BoltzTraP2 interpolated the bands from 159 irreducible k-points. The sums over the Fermi surface are at 300 K, without spin–orbit coupling. The plasma frequency is Drude's, unscreened. All electrons are taken to have one mean free path λ, which isn't calculated. Correlations that make electrons heavier are left out."], "values": {"plasma_frequency_eV": 2.33, "rms_fermi_velocity_1e5_m_per_s": 4.21, "resistivity_times_mean_free_path_1e-16_ohm_m2": 42.1, "lowest_plasma_frequency_eV": 2.31, "highest_plasma_frequency_eV": 2.35, "resistivity_times_mean_free_path_along_best_axis_1e-16_ohm_m2": 41.2, "resistivity_times_mean_free_path_along_worst_axis_1e-16_ohm_m2": 42.7}, "structure": {"cell": {"a": 7.978, "b": 13.806, "c": 7.98, "beta": 109.52}, "sites": [["Ca", "2a", 0, 0, 0], ["La", "2d", 0, 0.5, 0.5], ["La", "4g", 0, 0.3332, 0], ["La", "4h", 0, 0.1665, 0.5], ["Sb", "4i", 0.2504, 0, 0.7498], ["Sb", "8j", 0.25, 0.3331, 0.7507]], "relaxed_in": "r²SCAN+rVV10", "starting_structure": "a calculated one from the Alexandria database"}, "ground_state": {"method": "r²SCAN+rVV10", "program": "dft", "energy_above_hull_meV_per_atom": 41, "magnetic_order": "none"}, "notes_on_the_results": {"notes": ["The plasma frequency is 2.35 eV at 2° from c, 2.33 at 2° from the normal to the bc plane and 2.31 along b, with a root mean square of 2.33. On their own k-mesh, these sums have 0.40 states per eV and atom at the Fermi level.", "The resistivity times λ is 41.2 × 10⁻¹⁶ Ω m² at 13° from c, 42.5 at 13° from the normal to the bc plane and 42.7 along b, with a harmonic mean of 42.1."]}, "run_times": {"this_property": ["r²SCAN+rVV10 single point with band energies, 3 runs (12 atoms, 5×5×5 k-mesh): from 17 s (bands at 60 k-points) to 70 s (bands at 320 k-points) on 16 vCPUs (AMD EPYC), summing to 1.8 min.", "BoltzTraP2, band interpolation and Boltzmann transport, 2 runs (12 atoms): 2 s (7 bands, 60 irreducible k-points) and 2 s (6 bands, 159 irreducible k-points) on 4 vCPUs (Intel Xeon).", "Together these used 29 vCPU-minutes."]}}